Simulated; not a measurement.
{"formula": "CsUVO6", "space_group": "P2_1/c", "property": "effective masses", "method": {"name": "r²SCAN without spin–orbit coupling or phonons, as the bare bands' conductivity masses, averaged over each edge's carriers at 300 K", "program": "The DFT code and BoltzTraP2 26.3.1"}, "notes": ["A carrier's mass is the harmonic mean over directions.", "The distance to the next band is the least at one k-point, among the states within 0.1 eV of the edge.", "Values are capped at 50 mₑ. A heavier mass is only rough, and the interpolation's noise can make it far too light.", "In reality an actinide's 5f bands are much changed by spin–orbit coupling and by correlation, which are left out, so the figures for any edge that is made of them are only a rough guide.", "Coordinates of k are in the reciprocal axes of the conventional cell.", "The remaining notes are on the crystal's structure and ground state.", "Where empty 5f levels set the gap, that in r²SCAN can be far narrower than a hybrid functional's, and we haven't tested it against measurement.", "With spin–orbit coupling a gap in r²SCAN is usually too narrow, so it needn't be nearer the real one than the gap without."], "caution": "Some of these results are doubtful; see the notes after them.", "structure": {"cell": {"a": 7.443, "b": 8.424, "c": 10.529, "beta": 105.81}, "sites": [["Cs", "4e", 0.0378, 0.2306, 0.3641], ["U", "4e", 0.4873, 0.021, 0.1806], ["V", "4e", 0.3963, 0.6481, 0.9439], ["O", "4e", 0.1762, 0.6327, 0.9301], ["O", "4e", 0.2403, 0.0639, 0.1236], ["O", "4e", 0.2667, 0.023, 0.7613], ["O", "4e", 0.4234, 0.7091, 0.7841], ["O", "4e", 0.466, 0.0595, 0.3938], ["O", "4e", 0.4682, 0.6566, 0.5055]], "relaxed_in": "r²SCAN", "starting_structure": "a measured one from the Crystallography Open Database"}, "values": {"electron_mass_mₑ": 6.0, "electron_masses_by_direction_mₑ": {"along b": 3.3, "along c": 5.2, "normal to the bc plane": "over 50"}, "electron_density_of_states_mass_mₑ": 7.9, "effective_density_of_conduction_states_at_300_K_per_cm3": 5.6e+20, "conduction_bottom_at": "zone-boundary point k = (0.5, 0, 0)", "distance_to_the_next_conduction_band_eV": 0.0, "hole_mass_mₑ": 6.2, "hole_masses_by_direction_mₑ": {"along b": 3.4, "at 14° from [10−1]": 7.7, "at 7° from [101]": 15}, "hole_density_of_states_mass_mₑ": 6.5, "effective_density_of_valence_states_at_300_K_per_cm3": 4.2e+20, "valence_top_at": "Γ", "distance_to_the_next_valence_band_eV": 0.0}, "ground_state": {"method": "r²SCAN", "program": "dft", "energy_above_hull_meV_per_atom": 0, "magnetic_order": "none"}, "notes_on_the_results": {"notes": ["The conduction band comes within 0.02 eV of its bottom at Γ too.", "Electrons, whose edge lies at the zone-boundary point k = (0.5, 0, 0): 3.27 mₑ along b, 5.17 along c and over 3100 normal to the bc plane, with a harmonic mean of 6.00. Their band comes within 0.02 eV of that edge at Γ, where the gap counts as direct. Their density-of-states mass, with all bands and valleys, is 7.94 mₑ. At the edge's own wavevector, the next band lies 0.19 eV higher. Among the states within 0.1 eV of the edge, that vertical distance falls to zero.", "The remaining notes are on the crystal's structure and ground state.", "Learned potentials relaxed some other structures of this formula and put them higher, and DFT didn't calculate them, so one may still be lower.", "The ground state's band edges weren't searched for again with spin–orbit coupling, so its gap with that may be too wide."], "on_the_method": {"known_error": "We have no test on bands as narrow as its electrons' and holes', whose masses depend strongly on the functional, and whose real carriers often hop as small polarons."}}, "run_times": {"this_property": ["r²SCAN single point with band energies, 5 runs (36 atoms, 18 k-points): from 21 s (bands at 32 k-points) to 96 s (bands at 320 k-points) on 16 vCPUs (AMD EPYC), summing to 5.2 min.", "BoltzTraP2, band interpolation and Boltzmann transport (36 atoms, 18 bands, 443 irreducible k-points): 5 s on 4 vCPUs (AMD EPYC).", "Together these used 84 vCPU-minutes."]}}